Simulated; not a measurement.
{"formula": "Sr2CrMoO6", "space_group": "P2_1/c", "property": "orbital make-up of the electronic states", "method": {"name": "r²SCAN+U (U = 1 eV on Cr and 2.7 eV on Mo), with Löwdin's projections of the states", "program": "our DFT code", "known_error": "In our tests on eleven compounds of Cr to Ni, VASP's U, which acts on other orbitals than our DFT code's, gave the d states 1 to 9 points more of the valence edge, in one made the lowest empty state another band's, and moved the d states' centre up by up to 0.4 eV and the anion's p down by up to 0.6 in the five where those were compared, while another choice of orbitals often changes a share by 10 to 60% of itself."}, "notes": ["Our DFT code projects the states on free atoms' orbitals, made orthogonal by Löwdin's method, and our own script averages over energy, so counts and shares are approximate.", "A shell's centre is the mean energy of the middle 80% of its filled states, over all its element's atoms, and its marks are the means around their 10% and 90% points. Its count includes its share of the bonds, so a formally empty shell has one too.", "What a shell has below the lowest energy that is counted, as in the 2s bands of N, O and F, is left out, so its count can be short.", "Energies are from the valence-band top, and states are counted down to −12 eV. A shell may have gaps between its marks, so its centre is a mean and needn't be a level. Weight in a distant band can pull a mark far out, and the centre too.", "The U lowers the filled states of the shell that it acts on and raises the empty ones, so these figures depend on its size.", "The shares of the highest filled and the lowest empty state are means over any states that are degenerate with them. Those within 0.3 eV can differ, since a flatter band nearby can outweigh that state.", "The rest of the states lies in shells that aren't named, such as most elements' outer s, or in no orbital, as between the atoms. Most metals' empty p shells aren't projected on, so their neighbours' counts and shares take in part of that weight.", "The empty d shell of Sr is projected on for the shares, and not for the counts.", "The d shell of Sr is wide enough to take in part of the neighbours' states, so its weight in the filled states can be too high.", "The remaining notes are on the crystal's structure and ground state.", "The gap in r²SCAN+U may be too narrow, but a U on Mo or W can also open a gap in a crystal that is really a metal.", "r²SCAN+U can choose the wrong magnetic order, or give one to a crystal that really has none."], "caution": "The crystal's structure or ground state is in some doubt; see the notes after the results.", "values": {"filled_shells": {"Cr 3d": {"electrons_per_atom": 4.1, "centre_eV": -3.11, "lower_mark_eV": -5.9, "upper_mark_eV": -0.8}, "Mo 4d": {"electrons_per_atom": 3.6, "centre_eV": -5.18, "lower_mark_eV": -6.7, "upper_mark_eV": -0.7}, "O 2p": {"electrons_per_atom": 5.1, "centre_eV": -3.95, "lower_mark_eV": -6.2, "upper_mark_eV": -2.0}}, "shares_within_0.3_eV_of_the_valence_band_top_percent": {"Mo 4d": 47, "O 2p": 42, "Cr 3d": 4, "Sr 4d": 3, "the rest": 3}, "shares_within_0.3_eV_of_the_conduction_band_bottom_percent": {"Mo 4d": 62, "Cr 3d": 17, "O 2p": 15, "Sr 4d": 4, "the rest": 2}, "shares_of_the_highest_filled_state_percent": {"Mo 4d": 48, "O 2p": 44, "Sr 4d": 4, "the rest": 4}, "shares_of_the_lowest_empty_state_percent": {"Mo 4d": 58, "Cr 3d": 22, "O 2p": 14, "Sr 4d": 3, "the rest": 2}, "other_spins_edge_below_the_valence_band_top_eV": 0.57, "other_spins_edge_above_the_conduction_band_bottom_eV": 1.18, "top_and_bottom_have_opposite_spins": false}, "structure": {"cell": {"a": 5.544, "b": 5.517, "c": 9.651, "beta": 125.2}, "sites": [["Sr", "4e", 0.2497, 0.0035, 0.7492], ["Cr", "2a", 0, 0, 0], ["Mo", "2d", 0.5, 0, 0.5], ["O", "4e", 0.2148, -0.0007, 0.2489], ["O", "4e", 0.2605, 0.7457, 0.0186], ["O", "4e", 0.2779, 0.2494, 0.0161]], "relaxed_in": "r²SCAN+U (U = 1 eV on Cr and 2.7 eV on Mo)", "starting_structure": "a calculated one from the Alexandria database"}, "ground_state": {"method": "r²SCAN+U", "program": "our DFT code", "energy_above_hull_meV_per_atom": 0, "magnetic_order": "ferrimagnetic"}, "notes_on_the_results": {"notes": ["The remaining notes are on the crystal's structure and ground state.", "The electrons with a U may settle in several states, and this is the lowest that a search found in this cell."]}, "run_times": {"this_property": ["Our DFT code, r²SCAN+U single point with density of states, 2 runs (20 atoms, 144 k-points, 700-point k-mesh for the density of states, spin-polarised): 98 s to 1.7 min each on 16 vCPUs (AMD EPYC).", "Of these, the runs added for the analysis of the shells (methods run: r²SCAN+U) used 26 vCPU-minutes.", "Of these, the runs added for the analysis of the band edges (methods run: r²SCAN+U) used 27 vCPU-minutes.", "A calculation may also rest on runs that weren't added for it."]}}